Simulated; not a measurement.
{"formula": "TiPtGa", "space_group": "P6_3/mmc", "property": "phonon-limited electrical resistivity", "method": {"name": "An attempt at harmonic phonons and their coupling to each spin's electrons by linear response in PBEsol, without spin–orbit coupling", "program": "dft", "known_error": "It leaves out magnons and disorder of the spins, and in our tests it gave 0.24 to 0.79 times the measured resistivities of seven magnets that are ordered at 300 K, and Fe's current a polarisation of 21%, against 77% measured in a film (arXiv:2412.20531)."}, "notes": ["It's in PBEsol since we don't run r²SCAN's linear response on magnets.", "The remaining notes are on the crystal's structure and ground state.", "A real form can lie above another if it is made at high pressure or temperature. DFT can also misrank two forms, as r²SCAN puts rutile above anatase, and hcp Co above bcc."], "caution": "The crystal's structure or ground state is in some doubt; see the notes after the results.", "values": {"resistivity_300K_microohm_cm": null}, "structure": {"cell": {"a": 4.365, "c": 5.558}, "sites": [["Ti", "2a", 0, 0, 0], ["Pt", "2c", "1/3", "2/3", 0.25], ["Ga", "2d", "1/3", "2/3", 0.75]], "relaxed_in": "r²SCAN", "starting_structure": "a calculated one from the Materials Project"}, "ground_state": {"method": "r²SCAN", "program": "dft", "energy_above_hull_meV_per_atom": 17, "magnetic_order": "antiferromagnetic"}, "notes_on_the_results": {"notes": ["No value is given. PBEsol loses its moments, so the response would be of another state than the ground state's. Either state may be the real one.", "The remaining notes are on the crystal's structure and ground state.", "The crystal lies 17 meV per atom above another structure of this formula, one built by analogy with a form of HfPtGa, in space group P-62c.", "DFT often gives a metal weak moments that the real one lacks, so this one's may not be real.", "In its magnetic order, a distortion shifts atoms by up to 0.02 Å, which is averaged out in the structure that is given."]}, "run_times": {"this_property": ["PBEsol single point, 3 runs (12 atoms): from 11 s (54 k-points, spin-polarised) to 36 s (720 k-points, spin-polarised) on 4 vCPUs (AMD EPYC), summing to 59 s.", "PBEsol relaxation (12 atoms, 324 k-points, 7 steps): 26 s on 4 vCPUs (AMD EPYC).", "PBEsol relaxation (12 atoms, 720 k-points, 5 steps): 10 s on 16 vCPUs (AMD EPYC).", "Together these used 8.3 vCPU-minutes."]}}